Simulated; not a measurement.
{"formula": "SrLa4As5", "space_group": "Immm", "property": "plasma frequency and Fermi velocity", "method": {"name": "r²SCAN+rVV10", "program": "The DFT code and BoltzTraP2 26.3.1", "known_error": "In our tests on 28 metals, its plasma frequencies missed the measured ones by 13% in the median and were mostly too high, most of all in the magnets Fe and FeSn, at 1.7 and 2.6 times the measured."}, "notes": ["BoltzTraP2 interpolated the bands from 850 irreducible k-points. The sums over the Fermi surface are at 300 K, without spin–orbit coupling. The plasma frequency is Drude's, unscreened. All electrons are taken to have one mean free path λ, which isn't calculated. Correlations that make electrons heavier are left out."], "values": {"plasma_frequency_eV": 2.25, "rms_fermi_velocity_1e5_m_per_s": 2.88, "resistivity_times_mean_free_path_1e-16_ohm_m2": 30.9, "lowest_plasma_frequency_eV": 1.81, "highest_plasma_frequency_eV": 2.54, "resistivity_times_mean_free_path_along_best_axis_1e-16_ohm_m2": 24.4, "resistivity_times_mean_free_path_along_worst_axis_1e-16_ohm_m2": 43.0}, "structure": {"cell": {"a": 4.382, "b": 6.184, "c": 21.951}, "sites": [["Sr", "2a", 0, 0, 0], ["La", "4i", 0, 0, 0.2003], ["La", "4i", 0, 0, 0.4013], ["As", "2d", 0.5, 0, 0.5], ["As", "4j", 0.5, 0, 0.1055], ["As", "4j", 0.5, 0, 0.3013]], "relaxed_in": "r²SCAN+rVV10", "starting_structure": "a calculated one from the Alexandria database"}, "ground_state": {"method": "r²SCAN+rVV10", "program": "dft", "energy_above_hull_meV_per_atom": 61, "magnetic_order": "none"}, "notes_on_the_results": {"notes": ["The plasma frequency is 2.54 eV along b, 2.34 along a and 1.81 along c, with a root mean square of 2.25. On their own k-mesh, these sums have 0.69 states per eV and atom at the Fermi level.", "The resistivity times λ is 24.4 × 10⁻¹⁶ Ω m² along b, 30.6 along a and 43.0 along c, with a harmonic mean of 30.9."]}, "run_times": {"this_property": ["r²SCAN+rVV10 single point with band energies, 7 runs (10 atoms, 160 k-points): from 15 s (bands at 59 k-points) to 57 s (bands at 850 k-points) on 16 vCPUs (AMD EPYC), summing to 3.6 min.", "BoltzTraP2, band interpolation and Boltzmann transport, 4 runs (10 atoms, 6 bands): from 3 s (59 irreducible k-points) to 5 s (850 irreducible k-points) on 4 vCPUs (AMD EPYC), summing to 14 s.", "Together these used 58 vCPU-minutes."]}}